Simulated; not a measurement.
{"formula": "CsMgInCl6", "space_group": "P312", "property": "spin–orbit splittings at the band edges", "method": {"name": "r²SCAN with spin–orbit coupling", "program": "dft", "known_error": "In our tests on 11 semiconductors with no atom heavier than tellurium, r²SCAN's split-off energies were typically 5% under the measured ones (in Carrier and Wei, arXiv:cond-mat/0403409), while its gaps are usually too narrow, and its spin splittings have had only one test against measurement (Sakano et al., arXiv:1205.3005)."}, "notes": ["The bands, and so the gap, were made self-consistent with spin–orbit coupling, with no atom moved.", "Coordinates of k are in the reciprocal axes of the conventional cell.", "The remaining notes are on the crystal's structure and ground state.", "The gap of a halide in r²SCAN+rVV10 is typically 25 to 35% too narrow, by our tests."], "structure": {"cell": {"a": 6.494, "c": 7.792}, "sites": [["Cs", "1a", 0, 0, 0], ["Mg", "1d", "1/3", "2/3", 0.5], ["In", "1f", "2/3", "1/3", 0.5], ["Cl", "6l", 0.0029, 0.3693, 0.6848]], "relaxed_in": "r²SCAN+rVV10", "starting_structure": "a calculated one from the Alexandria database"}, "values": {"r²SCAN_gap_without_the_coupling_eV": 4.59, "r²SCAN_gap_with_the_coupling_eV": 4.56, "valence_top_at": "near k = (0, 0, 0.33)", "conduction_bottom_at": "Γ", "valence_spin_splitting_meV": 6, "valence_spin_splitting_coefficient_α_eV_Å": "under 0.05", "conduction_spin_splitting_meV": 0, "conduction_spin_splitting_coefficient_α_eV_Å": "under 0.05"}, "ground_state": {"method": "r²SCAN+rVV10", "program": "dft", "energy_above_hull_meV_per_atom": 28, "magnetic_order": "none"}, "notes_on_the_results": {"notes": ["Without the coupling, neither edge is a threefold level that lies clear of the other bands, so no split-off energy is given.", "Spins at the valence edge: the band's two branches lie 6.4 meV apart. The edge lies 0.134 Å⁻¹ from A, where time reversal makes them meet, and 1.8 meV higher than the band there. Near A they have no splitting that is linear in k, or one with a coefficient under 0.05 eV Å. The fit gives about 0.028, which is too small to be resolved here.", "Spins at the conduction edge: the band's two branches lie within 1 meV of each other. Near Γ they have no splitting that is linear in k, or one with a coefficient under 0.05 eV Å. The fit gives about 0.006, which is too small to be resolved here."]}, "run_times": {"this_property": ["r²SCAN single point, 2 runs (9 atoms): 8 s (48 k-points) and 14 s (150 k-points) on 4 vCPUs (Intel Xeon).", "r²SCAN single point with band energies, 2 runs (9 atoms, 48 k-points): 15 s (bands at 34 k-points) and 27 s (bands at 31 k-points) on 4 vCPUs (Intel Xeon).", "r²SCAN+SOC single point with band energies (9 atoms, 48 k-points, with a search for the band edges over many further k-points): 33 s on 16 vCPUs (Intel Xeon).", "Together these used 13 vCPU-minutes."]}}